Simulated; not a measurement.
{"material": "amorphous SiO₂/largely crystalline HfO₂ with an oxide layer of 75% Mg and 25% B", "family": "dipole layers between amorphous silica and largely crystalline hafnia", "design": {"dopant": "Mg", "codopant": "B", "share": 25}, "added_cations_1e14_per_cm2": {"B": 1.81, "Mg": 5.44}, "method": "Learned potentials made this structure. NEP89 quenched the two films, and PET-MAD relaxed them, and then, with every mass set to 25 u, melted the middle of the stack at 5000 K, held it at 3200 K for 4.5 ps, cooled it to 1400 K in 9 ps and then to 100 K, and relaxed it. r²SCAN at 500 eV (PAW, Γ point, dipole correction) then relaxed it for up to 12 steps, towards 0.12 eV/Å. Atoms tagged 0 stayed where the potentials put them, and those tagged 2 moved as one body. The undoped stacks' and crystalline oxides' values were calculated beforehand in the DFT code, with the same PAW files. A threshold shift is the vacuum step of a blank, which is the same stack with a layer of HfO₂, less this stack's.", "check_against_measurements": "This method missed its check: for six elements, differences between mean shifts were 0.32 V off, where 0.25 was allowed and predicting no change gives 0.44. That supports a large change's direction, and not its size. The other quantities are unchecked.", "limits": "There is no silicon channel, gate metal or fixed charge, and the layer was put at the interface by hand. The potentials have no explicit long-range electrostatics. PET-MAD's energies favour large dipoles more than r²SCAN's do, so it probably exaggerates differences between layers. The slab's free faces can set its gap. The melt's height is fixed by an assumed volume for each oxide, which the added thickness mostly repeats.", "note": "This is one small glass. Its step scatters from glass to glass by 0.6 to 1.2 V, depending on the layer, so only the mean of many is a prediction. A state's shares are as the DFT code divides it among the atoms, and another division would give other shares.", "zero_of_the_shifts": "The blank only adds HfO₂ to HfO₂, which should shift nothing, yet its vacuum step lies 0.26 ± 0.05 V from that of the stack with no layer, for an unknown cause. So the zero of these shifts is unsure by about that much, and those from the blank were mostly more negative than the measured ones. This layer's mean shift is negative from the blank and positive from the stack with no layer, so the calculation doesn't show which way it moves a threshold.", "threshold_shift_of_all_cells_V": {"mean": -0.248, "standard_error": 0.075, "cells": 127, "mean_from_the_stack_with_no_layer": 0.017}, "r2SCAN": {"vacuum_step_hafnia_less_silica_eV": -1.241, "slab_gap_eV": 4.033, "highest_filled_state_shares": {"O": 0.95, "Si": 0.0, "Hf": 0.05, "Mg": 0.0, "B": 0.0}, "lowest_empty_state_shares": {"O": 0.5, "Si": 0.0, "Hf": 0.49, "Mg": 0.01, "B": 0.0}, "threshold_shift_V": -0.434, "largest_force_left_eV_per_angstrom": 0.106, "dopants": {"B": {"effective_coordination_number": 2.88, "oxygen_bond_angstrom": 1.375, "share_of_its_oxygens_on_Si": 0.33, "share_of_its_oxygens_on_Hf": 0.17}, "Mg": {"effective_coordination_number": 4.13, "oxygen_bond_angstrom": 2.026, "share_of_its_oxygens_on_Si": 0.23, "share_of_its_oxygens_on_Hf": 0.73}}, "Si_O_Si_bridges": 44, "oxygens_on_one_Si": 8, "O_O_bonds": 0}, "structure_from_the_learned_potentials": {"cell_angstrom": [10.5, 10.5, 28.0], "elements": "O O O Si O O O Si Si Si O O O O Si O O O O O O O O O O Si Si O O O Si Si O Si O O Si O O O Si Si Si O Si O O Si O O O O O O O O Si O Si O O Si Si O Si O Si Si O Si O O O Hf O O Hf O O Hf O O O Hf O O Hf Hf Hf O O Hf Hf O O O Hf Hf O O O O O O O Hf O Hf Hf Hf O O O O O O O Hf O O Hf O O Hf O Hf O O O Hf Hf O Hf O O O O O O O O Hf Hf O O Mg O B O Mg O B O Mg O Mg O Mg O O Mg", "tags": "10011101101011011000001010011010111000100000101001110010001011000011011122122111111212222111221121222212211112121222111122112111111121211222212111111111111111111", "positions_angstrom": [[8.392, 9.744, 12.144], [8.244, 7.063, 5.066], [1.873, 1.411, 6.885], [2.179, 4.554, 10.604], [1.172, 9.94, 11.871], [2.308, 6.044, 10.014], [1.326, 9.439, 7.154], [6.849, 6.312, 10.549], [10.285, 2.956, 9.414], [7.905, 9.722, 8.361], [7.771, 2.485, 11.881], [9.821, 8.393, 6.344], [7.176, 5.041, 11.519], [1.846, 4.612, 12.18], [4.308, 3.884, 6.274], [1.392, 0.367, 14.433], [5.943, 3.146, 9.986], [9.495, 9.501, 8.691], [7.973, 9.884, 5.15], [5.726, 4.216, 5.551], [7.394, 2.097, 5.418], [3.8, 10.243, 7.379], [10.352, 2.406, 18.949], [7.485, 3.846, 7.467], [7.207, 5.841, 9.05], [7.238, 3.66, 5.854], [0.405, 1.994, 6.634], [1.227, 3.609, 9.715], [5.303, 6.749, 10.827], [1.698, 5.361, 7.621], [4.8, 7.81, 12.018], [2.68, 9.256, 8.002], [3.618, 3.792, 10.515], [0.445, 10.364, 13.24], [9.973, 2.0, 10.662], [7.784, 0.582, 7.48], [1.443, 4.853, 6.09], [3.001, 4.612, 5.58], [5.467, 3.516, 12.622], [8.394, 4.509, 5.076], [8.338, 4.94, 8.325], [3.43, 1.327, 7.274], [1.965, 6.646, 8.56], [0.536, 7.417, 8.617], [7.276, 9.088, 11.194], [4.382, 4.26, 7.878], [9.253, 4.208, 9.415], [0.031, 8.687, 7.746], [7.431, 8.528, 7.322], [2.423, 9.675, 9.554], [9.974, 9.205, 13.799], [3.477, 0.649, 11.582], [0.649, 3.451, 5.997], [0.347, 5.81, 5.287], [7.117, 9.844, 9.751], [4.195, 2.248, 6.187], [9.213, 5.822, 5.602], [9.158, 5.789, 7.229], [6.591, 3.518, 11.472], [9.852, 1.128, 5.754], [3.346, 8.423, 11.663], [0.791, 4.425, 13.419], [8.248, 0.815, 5.926], [3.086, 7.684, 7.941], [8.273, 8.459, 5.907], [10.147, 2.132, 8.029], [2.667, 9.85, 11.176], [4.499, 3.286, 9.215], [3.798, 1.894, 8.746], [9.365, 2.376, 12.109], [3.857, 2.009, 14.244], [7.789, 7.572, 10.869], [9.125, 0.974, 20.659], [5.201, 9.811, 21.359], [1.886, 4.45, 16.95], [3.927, 2.668, 22.557], [5.4, 6.132, 21.047], [7.85, 9.345, 18.646], [9.473, 7.813, 20.171], [2.584, 4.532, 18.876], [2.025, 6.499, 19.353], [5.18, 2.47, 18.962], [10.398, 10.155, 18.7], [2.82, 7.694, 22.303], [9.481, 4.352, 16.208], [1.033, 4.344, 20.864], [5.294, 2.598, 21.017], [7.754, 0.932, 22.195], [0.363, 6.341, 20.847], [9.951, 1.25, 13.136], [2.404, 2.491, 18.963], [3.22, 3.457, 15.592], [2.58, 4.347, 22.166], [3.381, 9.649, 22.752], [8.917, 3.846, 20.399], [7.082, 6.893, 20.001], [10.462, 2.543, 21.124], [1.241, 1.149, 18.009], [6.0, 8.08, 21.848], [6.849, 5.919, 22.544], [3.787, 4.252, 20.521], [6.315, 4.317, 20.64], [2.497, 1.671, 16.504], [8.714, 9.453, 22.157], [1.126, 8.289, 21.394], [8.676, 0.676, 17.999], [4.831, 0.275, 16.594], [3.316, 0.343, 15.167], [8.374, 7.185, 18.358], [7.976, 7.553, 21.718], [0.561, 5.766, 14.297], [9.123, 2.602, 22.676], [5.832, 9.067, 11.911], [1.45, 2.677, 22.729], [1.551, 6.103, 22.608], [1.104, 0.686, 21.188], [2.489, 9.959, 18.327], [3.221, 8.142, 18.565], [7.007, 7.606, 16.882], [7.445, 0.188, 16.515], [10.212, 9.782, 20.595], [3.854, 7.722, 20.645], [10.15, 1.191, 16.703], [3.703, 7.256, 15.311], [6.138, 10.489, 22.934], [6.15, 9.324, 17.394], [4.991, 9.434, 19.111], [3.509, 9.003, 14.523], [7.508, 5.119, 14.928], [0.521, 5.971, 16.302], [9.139, 3.958, 18.332], [9.54, 7.212, 16.608], [7.887, 4.245, 22.042], [2.084, 7.235, 16.53], [6.418, 0.87, 20.63], [4.362, 5.254, 18.263], [10.104, 5.723, 18.701], [6.648, 2.684, 22.525], [9.279, 5.978, 22.054], [3.804, 0.872, 20.681], [4.005, 5.96, 22.566], [5.893, 4.0, 17.992], [2.68, 1.068, 22.327], [5.255, 3.272, 16.26], [7.687, 2.54, 17.86], [4.095, 0.852, 18.596], [9.937, 3.785, 12.739], [8.341, 4.102, 15.324], [7.87, 8.1, 13.806], [8.034, 7.025, 15.314], [4.894, 6.966, 13.419], [8.706, 8.974, 13.29], [8.198, 2.79, 14.992], [5.694, 5.11, 13.852], [7.547, 5.213, 18.078], [10.261, 2.073, 15.006], [4.491, 7.955, 17.015], [3.98, 2.285, 12.318], [1.378, 3.316, 14.453], [3.906, 5.213, 14.944], [6.657, 1.864, 15.93]]}, "structure_after_r2SCAN": {"cell_angstrom": [10.5, 10.5, 28.0], "elements": "O O O Si O O O Si Si Si O O O O Si O O O O O O O O O O Si Si O O O Si Si O Si O O Si O O O Si Si Si O Si O O Si O O O O O O O O Si O Si O O Si Si O Si O Si Si O Si O O O Hf O O Hf O O Hf O O O Hf O O Hf Hf Hf O O Hf Hf O O O Hf Hf O O O O O O O Hf O Hf Hf Hf O O O O O O O Hf O O Hf O O Hf O Hf O O O Hf Hf O Hf O O O O O O O O Hf Hf O O Mg O B O Mg O B O Mg O Mg O Mg O O Mg", "tags": "10011101101011011000001010011010111000100000101001110010001011000011011122122111111212222111221121222212211112121222111122112111111121211222212111111111111111111", "positions_angstrom": [[8.192, 9.76, 12.156], [8.244, 7.063, 5.066], [1.873, 1.411, 6.885], [2.154, 4.526, 10.574], [1.046, 9.824, 11.815], [2.302, 6.019, 10.004], [1.326, 9.439, 7.154], [6.807, 6.274, 10.523], [10.279, 2.957, 9.399], [7.905, 9.722, 8.361], [7.71, 2.416, 11.766], [9.821, 8.393, 6.344], [7.147, 4.998, 11.478], [1.747, 4.554, 12.126], [4.308, 3.884, 6.274], [1.234, 0.265, 14.362], [5.934, 3.144, 9.927], [9.495, 9.501, 8.691], [7.973, 9.884, 5.15], [5.726, 4.216, 5.551], [7.394, 2.097, 5.418], [3.8, 10.243, 7.379], [10.019, 2.035, 18.732], [7.485, 3.846, 7.467], [7.206, 5.845, 9.026], [7.238, 3.66, 5.854], [0.405, 1.994, 6.634], [1.234, 3.587, 9.653], [5.241, 6.657, 10.75], [1.698, 5.361, 7.621], [4.68, 7.692, 11.933], [2.68, 9.256, 8.002], [3.594, 3.762, 10.506], [0.299, 10.27, 13.171], [9.977, 1.981, 10.627], [7.784, 0.582, 7.48], [1.443, 4.853, 6.09], [3.001, 4.612, 5.58], [5.403, 3.428, 12.543], [8.394, 4.509, 5.076], [8.338, 4.94, 8.325], [3.43, 1.327, 7.274], [1.965, 6.646, 8.56], [0.536, 7.417, 8.617], [7.146, 9.06, 11.164], [4.382, 4.26, 7.878], [9.256, 4.214, 9.417], [0.031, 8.687, 7.746], [7.431, 8.528, 7.322], [2.369, 9.678, 9.534], [9.814, 9.121, 13.728], [3.386, 0.498, 11.642], [0.649, 3.451, 5.997], [0.347, 5.81, 5.287], [7.067, 9.828, 9.723], [4.195, 2.248, 6.187], [9.213, 5.822, 5.602], [9.158, 5.789, 7.229], [6.55, 3.484, 11.425], [9.852, 1.128, 5.754], [3.222, 8.281, 11.556], [0.695, 4.321, 13.356], [8.248, 0.815, 5.926], [3.086, 7.684, 7.941], [8.273, 8.459, 5.907], [10.147, 2.132, 8.029], [2.56, 9.739, 11.162], [4.486, 3.288, 9.199], [3.798, 1.894, 8.746], [9.287, 2.316, 12.04], [3.724, 1.871, 14.111], [7.705, 7.559, 10.858], [8.833, 0.635, 20.433], [4.91, 9.472, 21.134], [1.666, 4.176, 16.794], [3.636, 2.329, 22.332], [5.109, 5.792, 20.821], [7.609, 9.059, 18.471], [9.186, 7.469, 19.943], [2.288, 4.238, 18.718], [1.724, 6.176, 19.164], [4.863, 2.162, 18.732], [10.166, 9.836, 18.484], [2.529, 7.355, 22.078], [9.305, 4.071, 15.986], [0.741, 4.005, 20.638], [5.003, 2.259, 20.791], [7.463, 0.592, 21.969], [0.071, 6.001, 20.621], [9.834, 1.168, 13.05], [2.019, 2.203, 18.849], [3.043, 3.256, 15.469], [2.289, 4.008, 21.941], [3.09, 9.31, 22.526], [8.64, 3.538, 20.17], [6.789, 6.551, 19.777], [10.17, 2.203, 20.898], [1.012, 0.835, 17.801], [5.708, 7.741, 21.623], [6.558, 5.58, 22.319], [3.495, 3.912, 20.296], [6.023, 3.978, 20.414], [2.408, 1.426, 16.408], [8.423, 9.113, 21.932], [0.834, 7.95, 21.168], [8.46, 0.39, 17.817], [4.672, 0.025, 16.373], [3.169, 0.168, 14.963], [8.097, 6.869, 18.16], [7.684, 7.214, 21.493], [0.519, 5.641, 14.273], [8.832, 2.262, 22.451], [5.681, 8.977, 11.833], [1.158, 2.338, 22.503], [1.259, 5.764, 22.382], [0.813, 0.346, 20.963], [2.268, 9.645, 18.091], [2.977, 7.816, 18.31], [6.779, 7.318, 16.683], [7.248, -0.085, 16.328], [9.92, 9.442, 20.37], [3.562, 7.382, 20.42], [9.933, 0.949, 16.501], [3.396, 7.062, 15.106], [5.846, 10.149, 22.709], [5.946, 9.045, 17.191], [4.75, 9.106, 18.882], [3.164, 8.798, 14.327], [7.338, 4.943, 14.754], [0.309, 5.75, 16.289], [8.878, 3.622, 18.111], [9.319, 6.987, 16.462], [7.595, 3.906, 21.816], [1.884, 7.012, 16.511], [6.126, 0.531, 20.405], [4.11, 5.005, 18.132], [9.885, 5.38, 18.439], [6.356, 2.345, 22.299], [8.988, 5.638, 21.829], [3.512, 0.533, 20.455], [3.714, 5.62, 22.34], [5.639, 3.741, 17.874], [2.388, 0.728, 22.102], [5.074, 3.108, 16.099], [7.408, 2.245, 17.679], [3.855, 0.514, 18.352], [9.81, 3.731, 12.693], [8.12, 3.888, 15.136], [7.71, 8.009, 13.708], [7.866, 6.832, 15.127], [4.748, 6.833, 13.325], [8.535, 8.92, 13.248], [7.924, 2.583, 14.822], [5.498, 4.946, 13.827], [7.32, 4.908, 17.856], [10.032, 2.01, 14.918], [4.285, 7.712, 16.739], [3.924, 2.188, 12.211], [1.243, 3.135, 14.31], [3.673, 5.024, 14.775], [6.421, 1.611, 15.783]]}, "run_times": ["melt and quench of 2 cells with the learned potential PET-MAD, 64 runs (161 atoms): 2,740 to 5,607 s each on 4 vCPUs (AMD EPYC, Intel Xeon).", "r²SCAN relaxation, 128 runs (161 atoms): 110 to 922 s each on 16 vCPUs (AMD EPYC, Intel Xeon).", "HSE06 single point, 4 runs (161 atoms): 529 to 701 s each on 16 vCPUs (AMD EPYC, Intel Xeon)."]}